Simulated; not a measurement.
{"formula": "Sc3MnCu2", "space_group": "P4/mmm", "property": "Bader charges", "method": {"name": "r²SCAN, with Bader's analysis of the density", "program": "our DFT code", "known_error": "In our tests on over 100 crystals, our DFT code's and VASP's mean charges of an element differed by 0.01 e in the median, and by about 0.3 e at most, in perchlorates, where our DFT code's match a calculation with all the electrons."}, "notes": ["Sites are numbered by element in the order of the structure's list, and are given only where an element's atoms differ by 0.05 e or more.", "A Bader charge is not an oxidation state: in a salt it's usually smaller, and in an alloy it also counts how the atoms share the space.", "Our own script averages the atoms' charges, and gives any maximum of the density on a bond between two like atoms of a non-metal or metalloid to those atoms.", "Electrons between the atoms, as in an electride, count as an atom's unless the density has a maximum there.", "The remaining notes are on the crystal's structure and ground state.", "r²SCAN can give a metal moments that are too large, or that the real one lacks, and can choose the wrong order."], "caution": "The crystal's structure or ground state is in some doubt; see the notes after the results.", "values": {"mean_charges_e": {"Sc": 1.43, "Mn": -1.23, "Cu": -1.54}, "charges_of_unlike_sites_e": {"Sc1": 1.5, "Sc2": 1.4}, "mean_basin_volumes_Å3": {"Sc": 12.0, "Mn": 25.1, "Cu": 22.7}}, "structure": {"cell": {"a": 3.24, "c": 10.16}, "sites": [["Sc", "1a", 0, 0, 0], ["Sc", "2g", 0, 0, 0.3188], ["Mn", "1d", 0.5, 0.5, 0.5], ["Cu", "2h", 0.5, 0.5, 0.1632]], "relaxed_in": "r²SCAN", "starting_structure": "a calculated one from the Alexandria database"}, "ground_state": {"method": "r²SCAN", "program": "our DFT code", "energy_above_hull_meV_per_atom": 35, "magnetic_order": "antiferromagnetic"}, "notes_on_the_results": {"notes": ["The remaining notes are on the crystal's structure and ground state.", "In its magnetic order, a distortion strains the crystal by up to 1.4%, which is averaged out in the structure that is given."]}, "run_times": {"this_property": ["Our DFT code, r²SCAN single point with Bader charges (12 atoms, 440 k-points, spin-polarised): 26 s on 16 vCPUs (AMD EPYC)."]}}